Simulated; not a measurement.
{"series": "The residual resistivity of Mo (bcc) with Mn on sites of Mo", "what_changes": "their number", "about": "These values are gathered from the members' own records, and the series may have further members that aren't given here. A pair of members is compared in the methods that have both. The methods disagree on it if two put it in opposite orders, each by more than any stated margin, and it's otherwise too close to tell if one is within that margin. Signs are counted likewise. A percentage is null where the mean size is within the margin. Agreement between methods doesn't show that they're right.", "quantities": [{"quantity": "the residual resistivity, in µΩ·cm", "methods_and_checks": ["The Kubo–Greenwood formula on plane-wave DFT in VASP, with our own extrapolation from an added scattering rate η to none, in three random supercells of about 200 sites, with their atoms at rest after relaxations by a learned potential and then PBEsol. The cells' scatter leaves a value unsure by several per cent or more, in all the methods alike, so close members' order is unsure. We didn't calculate whether a crystal would hold so much disorder. We compared about 680 of our results with about 3 defects for each 100 sites, in PBEsol, with the dilute limit by another method and program, which they needn't match exactly. In hosts with ample carriers, about 530 defects with no spin gave a median of 0.99 times that limit, with four fifths between 0.78 and 1.22 times, and all between 0.3 and 2.5. Another 70 weak scatterers, whose limit is under 5 µΩ·cm, gave 0.8 to 2.3 times, and 34 that were run with spin 0.2 to 1.9. In semimetals and other hosts with few carriers, 46 gave 0.1 to 3.3 times. That leaves out the cases that we call unresolved and ten whose guests lay in another place, and no larger amount was compared. The functionals share these errors, so their spread is no bound on them. This method narrowly passed its lab check on crystals. r²SCAN (or PBEsol, for three with moments) was off by a factor of 1.32 on average, where our limit for passing is 1.35, against the measured residual resistivities of 21 crystals with 2 to 26% of vacancies or solutes. It gave 0.6 to 1.3 times the measured value, but 3.5 times for one nitride whose perfect crystal is unstable. It put in the right order all ten pairs that differ only in amount, and whose measured values differ by over 20%. None had interstitials or exchanged atoms, and none was of NiAl, TiN, Ru, Mo, Rh or Ir."], "members": [{"member": "3.0 for each 100 of all its sites", "note": "In LDA a higher range of η moves the value by over 20%. Its moments began parallel, and its electrons' spins never flip. Unaligned moments or spin–orbit coupling could raise the value, perhaps severalfold, as in PBEsol one spin conducts 10 times as well as the other. r²SCAN tends to overestimate metals' moments. The methods differ by over 30%.", "PBEsol": 2.5, "r²SCAN": 7.2}, {"member": "12.0 for each 100 of all its sites", "note": "Its moments began parallel, and its electrons' spins never flip. Unaligned moments or spin–orbit coupling could raise the value, perhaps severalfold, as in PBEsol one spin conducts 10 times as well as the other. r²SCAN tends to overestimate metals' moments. The methods differ by over 30%. It rests on only 2 of the three cells.", "PBEsol": 6.9, "r²SCAN": 25.5, "LDA": 4.9}]}]}